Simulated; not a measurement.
{"formula": "CsPdScCl6", "space_group": "P312", "property": "magnetic ground state among collinear orders", "method": {"name": "r²SCAN+rVV10", "program": "dft", "known_error": "On insulators without a U in our tests, it told rightly whether a magnet has a net moment or is an antiferromagnet in 124 of 135, missed measured ordered moments by 0.4 μB on average, and gave an order to 9 of 22 that really have none. Its competing phases and elements may have used any of our builds. Put on one zero, their energies agreed within 0.13 meV per atom in nine of ten, but about one magnetic run in fifty ended in another state."}, "notes": ["The moments are spins alone, and a site's is that within a sphere whose radius is about 0.4 of its atom's shortest bond.", "Without a U, the gap in r²SCAN+rVV10 of a compound with moments on an open d shell can be several times too narrow."], "caution": "Some of these results are doubtful; see the notes after them.", "values": {"magnetic_order": "ferromagnetic", "kind_of_order_is_decided_in_this_method": false, "net_moment_μB_per_formula_unit": 2.0, "magnetisation_T": 0.083, "site_moments_μB": {"Pd": 1.25, "Cl": 0.1}, "list_of_orders": [{"order": "spins opposed in none of the Pd–Pd pairs at 6.44 Å and all at 7.86 Å", "energy_meV_per_magnetic_atom": -0.2}, {"order": "parallel spins", "energy_meV_per_magnetic_atom": 0}, {"order": "spins opposed in 2/3 of the Pd–Pd pairs at 6.44 Å and none at 7.86 Å", "energy_meV_per_magnetic_atom": 0.2}, {"order": "spins opposed in 2/3 of the Pd–Pd pairs at 6.44 Å and all at 7.86 Å", "energy_meV_per_magnetic_atom": 0.2}]}, "structure": {"cell": {"a": 6.436, "c": 7.857}, "sites": [["Cs", "1a", 0, 0, 0], ["Pd", "1d", "1/3", "2/3", 0.5], ["Sc", "1f", "2/3", "1/3", 0.5], ["Cl", "6l", 0.3653, 0.0038, 0.6829]], "relaxed_in": "r²SCAN+rVV10", "starting_structure": "a calculated one from the Alexandria database"}, "ground_state": {"method": "r²SCAN+rVV10", "program": "dft", "energy_above_hull_meV_per_atom": 77}, "notes_on_the_results": {"notes": ["By their coarse meshes of k-points, the list's energies can be several meV off.", "The lowest orders that were compared lie within 1 meV per magnetic atom of each other, so in this method the crystal would order only below about 10 K, if at all, unless other pairs of spins couple more strongly.", "The magnetic order is undecided, since the lowest states are too close to rank with confidence. One of them has opposed spins and no net moment, and the values are for another.", "No state is clearly lower than this one, of those found from five collinear starts. The list's distances and energies, per Pd, are from rougher runs with fewer k-points, on the structure relaxed from parallel spins. With the full k-points, and relaxed only where that promised a gain, the best other state lies 0.1 meV per Pd lower. That is so slight that parallel spins are shown by convention. In the rougher runs, an opposed order at +0.2 meV per Pd has a gap in r²SCAN+rVV10 that is 0.09 eV wider than parallel spins'. The list leaves out the state without moments, which lies at +792."]}}